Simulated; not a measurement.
{"formula": "V4CoRh4", "space_group": "I4/mmm", "property": "magnetocrystalline anisotropy and orbital moments", "method": {"name": "r²SCAN with spin–orbit coupling, in the projected form, by second variation, summed by tetrahedra, without the spins' canting", "program": "dft", "known_error": "On 20 ferromagnetic metals in our tests, given their measured structures and orders, it had the measured easy direction for 16 and the anisotropy constant within a factor of two for 10, but another order can reverse its sign. r²SCAN has no unique form for spins that can tilt. On 60 random magnets with small cells, in the DFT code but with smearing, older PAW data and coarser k-meshes, the spin–orbit part in its multicollinear form, which we trust less, differed from the projected form's by a median of 21%, and had the other sign for 6."}, "notes": ["In the calculated order, spins are opposed in all of the Co–V pairs at 2.58 Å and in none of the V–V pairs at 2.74 Å. The real crystal's pattern can be another.", "The anisotropy is for 0 K, and includes the dipolar energy. We haven't tested the orbital moments against measurements.", "The remaining notes are on the crystal's structure and ground state.", "r²SCAN puts the magnetic metals Cr, Fe and Co too low in energy beside many of their compounds, so one that has been made can seem unstable, most of all where that element is among its competing phases.", "r²SCAN can give a metal moments that are too large, or that the real one lacks, and can choose the wrong order."], "caution": "Some of these results are doubtful; see the notes after them.", "structure": {"cell": {"a": 8.038, "c": 3.68}, "sites": [["V", "8i", 0.321, 0, 0], ["Co", "2a", 0, 0, 0], ["Rh", "8h", 0.3359, 0.3359, 0]], "relaxed_in": "r²SCAN", "starting_structure": "a calculated one from the Alexandria database"}, "values": {"anisotropy_constant_MJ_per_m3": 0.029, "anisotropy_energy_meV_per_magnetic_atom": 0.0043, "easy_axis": "c", "direction_is_clear_of_the_k_point_error": false, "spin_magnetisation_T": 0.12, "orbital_moments_μB": {"spins along c": {"V": -0.004, "Co": 0.066, "Rh": 0.008}, "spins along a": {"V": -0.009, "Co": 0.054, "Rh": 0.005}}}, "ground_state": {"method": "r²SCAN", "program": "dft", "energy_above_hull_meV_per_atom": 104, "magnetic_order": "ferrimagnetic", "kind_of_order_is_decided_in_this_method": false}, "notes_on_the_results": {"notes": ["Spin–orbit coupling is added to the collinear state by second variation. In r²SCAN the spin moments within atomic spheres are V 0.60, Co −1.42, Rh −0.04 μB. The magnetic atoms are taken to be those of V and Co.", "The easy axis comes out as c. Spins at right angles to it, along a, cost 0.0043 meV per magnetic atom more, so K = 0.0287 MJ/m³, to within about 0.0199 from the k-points and how they are summed. K is too near its error, so which direction is easier isn't settled.", "In meV per magnetic atom, the energy along a less that along c is made of +0.0035 from spin–orbit coupling in second variation with smearing, −0.0044 from removing the smearing and +0.0051 from the dipolar fields between the atoms (without a sample's shape). Half the change in each element's spin–orbit energy is V −0.0164, Co −0.0037, Rh +0.0226. That splits what two elements cause together equally between them, and would add up to the first part if second order were exact. The shares leave out what removing the smearing adds, so they are at best a rough guide to which element causes the anisotropy.", "Orbital moments are means over a site's atoms, projected on orthogonalised (Löwdin) atomic orbitals, in second variation, and positive where parallel to the atom's spin.", "The anisotropy field 2|K|/M would be 0.58 T and the hardness 1.52, but no field, magnetic hardness or energy product is given as a value, since K's sign isn't settled.", "The elements' parts nearly cancel, so second variation may be far off a self-consistent result.", "The dipolar part is summed over the spin density of the run without spin–orbit coupling. It leaves out each atom's field on itself, taking an atom to be all the points that lie nearest to it. With touching spheres as the atoms, it would be +0.0052 meV per magnetic atom, in place of +0.0051.", "In its projected form, r²SCAN sees the spin density only along the direction that is being tested, so a tilt of the spins away from that direction has no exchange field. Symmetry lets the spins cant when they lie along some of these directions. The projected form leaves out the energy of that canting, which can exceed the whole anisotropy, and reverse its sign.", "The finest k-mesh has 2,880 points. The directions' energies are summed on it by tetrahedra, which have no smearing but converge more slowly with the k-mesh. The density, the spin and orbital moments and the elements' shares have a Gaussian smearing of 0.1 eV. The PAW data and the cutoff, of 561 eV, are the defaults of the DFT code.", "The remaining notes are on the crystal's structure and ground state.", "The magnetic order is undecided, since the lowest states are too close to rank with confidence."]}, "run_times": {"this_property": ["r²SCAN single point (9 atoms, 360 k-points, spin-polarised): 39 s on 4 vCPUs (Intel Xeon).", "NumPy and SciPy, dipolar sum over the spin density: 8 s on 4 vCPUs (Intel Xeon).", "r²SCAN single point with force-theorem magnetic anisotropy, continued from the converged state (9 atoms, 360 k-points, 2,880-point k-mesh for the non-self-consistent bands, spin-polarised): 8.9 min on 4 vCPUs (Intel Xeon).", "Together these used 39 vCPU-minutes."]}}